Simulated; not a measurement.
{"formula": "MnZnGe", "space_group": "I4/mmm", "property": "magnetocrystalline anisotropy and orbital moments", "method": {"name": "r²SCAN with spin–orbit coupling, in the projected form, by second variation, summed by tetrahedra, without the spins' canting", "program": "dft", "known_error": "On 20 ferromagnetic metals in our tests, given their measured structures and orders, it had the measured easy direction for 16 and the anisotropy constant within a factor of two for 10, but another order can reverse its sign. r²SCAN has no unique form for spins that can tilt. On 60 random magnets with small cells, in the DFT code but with smearing, older PAW data and coarser k-meshes, the spin–orbit part in its multicollinear form, which we trust less, differed from the projected form's by a median of 21%, and had the other sign for 6."}, "notes": ["In the calculated order, spins are opposed in half of the Mn–Mn pairs at 2.76 Å and in half at 3.90 Å. The real crystal's pattern can be another.", "The anisotropy is for 0 K, and includes the dipolar energy. We haven't tested the orbital moments against measurements.", "The remaining notes are on the crystal's structure and ground state.", "r²SCAN can give a metal moments that are too large, or that the real one lacks, and can choose the wrong order.", "r²SCAN's large moments on Mn made several metals' volumes over 5% too large in our tests."], "caution": "The crystal's structure or ground state is in some doubt; see the notes after the results.", "values": {"anisotropy_constant_MJ_per_m3": 0.16, "anisotropy_energy_meV_per_magnetic_atom": 0.045, "easy_axis": "[114]", "hard_axis": "[1 −1 0]", "direction_is_clear_of_the_k_point_error": true, "orbital_moments_μB": {"spins along [114]": {"Mn": 0.01}, "spins along [1 1 −0.05]": {"Mn": 0.013}}}, "structure": {"cell": {"a": 3.9, "c": 12.176}, "sites": [["Mn", "4c", 0, 0.5, 0], ["Zn", "4e", 0, 0, 0.1545], ["Ge", "4e", 0, 0, 0.3598]], "relaxed_in": "r²SCAN", "starting_structure": "a calculated one from the Alexandria database"}, "ground_state": {"method": "r²SCAN", "program": "dft", "energy_above_hull_meV_per_atom": 30, "magnetic_order": "antiferromagnetic"}, "notes_on_the_results": {"notes": ["Spin–orbit coupling is added to the collinear state by second variation. In r²SCAN the spin moments within atomic spheres are Mn ±3.29; Ge ±0.09 and 0.00 μB.", "The easiest direction is [114]. Spins along [1 1 −0.05] cost 0.045 meV per magnetic atom more, and along [1 −1 0], the hardest, 0.062. The barrier between the first two is K = 0.156 MJ/m³, to within about 0.008 from the k-points and how they are summed. The order has less symmetry than the crystal, and this is for the domain whose spins are reversed by the shortest step along [1 1 −1] and kept by that along [111].", "In meV per magnetic atom, the energy along [1 1 −0.05] less that along [114] is made of +0.040 from spin–orbit coupling in second variation with smearing, −0.005 from removing the smearing and +0.010 from the dipolar fields between the atoms (without a sample's shape). Half the change in each element's spin–orbit energy is Mn +0.052, Zn −0.010, Ge +0.000. That splits what two elements cause together equally between them, and would add up to the first part if second order were exact.", "Orbital moments are means over a site's atoms, projected on orthogonalised (Löwdin) atomic orbitals, in second variation, and positive where parallel to the atom's spin.", "The dipolar part is summed over the spin density of the run without spin–orbit coupling. It leaves out each atom's field on itself, taking an atom to be all the points that lie nearest to it. With touching spheres as the atoms, it would be +0.0098 meV per magnetic atom, in place of +0.0097.", "In its projected form, r²SCAN sees the spin density only along the direction that is being tested, so a tilt of the spins away from that direction has no exchange field. Symmetry lets the spins cant when they lie along some of these directions. The projected form leaves out the energy of that canting, which can exceed the whole anisotropy, and reverse its sign.", "The finest k-mesh has 1,176 points. The directions' energies are summed on it by tetrahedra, which have no smearing but converge more slowly with the k-mesh. The density, the spin and orbital moments and the elements' shares have a Gaussian smearing of 0.1 eV. The PAW data and the cutoff, of 528 eV, are the defaults of the DFT code.", "The remaining notes are on the crystal's structure and ground state.", "In its magnetic order, a distortion shifts atoms by up to 0.04 Å, which is averaged out in the structure that is given."]}, "run_times": {"this_property": ["r²SCAN single point (24 atoms, 147 k-points, spin-polarised): 1.8 min on 16 vCPUs (Intel Xeon).", "NumPy and SciPy, dipolar sum over the spin density: 8 s on 16 vCPUs (Intel Xeon).", "r²SCAN single point with force-theorem magnetic anisotropy, continued from the converged state (24 atoms, 147 k-points, 1,176-point k-mesh for the non-self-consistent bands, spin-polarised): 12 min on 16 vCPUs (Intel Xeon).", "Together these used 3.7 vCPU-hours."]}}